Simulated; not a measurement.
{"formula": "KHgIn3", "space_group": "I4mm", "property": "electric field gradients and quadrupole couplings", "method": {"name": "r²SCAN", "program": "dft", "known_error": "These runs use's own PAW data, which differ from the ground state's."}, "notes": ["The gradients are for atoms at rest. Vzz is the tensor's principal value of largest size. A coupling is the size of eQVzz/h, for the isotope's tabulated quadrupole moment Q (Stone, IAEA, INDC(NDS)-0833, 2021). A site's number counts its element's sites in the structure's order.", "Spin–orbit coupling is left out, which can move the gradients at and beside Hg and In. In our tests it moved some heavy elements' by next to nothing, and Bi's in Bi₂Se₃ by over half.", "At K, In1 and In2, a coarser mesh of k-points may change the gradient by up to a quarter, or by 0.04 × 10²¹ V/m² where it is small.", "We haven't compared a gradient at Hg with measurement, so the known error doesn't cover it."], "caution": "Some of these results are doubtful; see the notes after them.", "values": {"sites": {"K": {"Vzz_1e21_V_per_m2": 0.63, "asymmetry": 0.0, "isotope": "39K", "quadrupole_coupling_size_MHz": 0.919, "highest_NQR_line_MHz": 0.459}, "Hg": {"Vzz_1e21_V_per_m2": -16.6, "asymmetry": 0.0, "Vzz_axis": "along c (towards a neighbouring In)", "isotope": "201Hg", "quadrupole_coupling_size_MHz": 156, "highest_NQR_line_MHz": 77.8}, "In1": {"Vzz_1e21_V_per_m2": -5.2, "asymmetry": 0.0, "isotope": "115In", "quadrupole_coupling_size_MHz": 97.1, "highest_NQR_line_MHz": 16.2}, "In2": {"Vzz_1e21_V_per_m2": -6.03, "asymmetry": 0.83, "isotope": "115In", "quadrupole_coupling_size_MHz": 112, "highest_NQR_line_MHz": 17.7}}}, "structure": {"cell": {"a": 4.773, "c": 12.835}, "sites": [["K", "2a", 0, 0, 0], ["Hg", "2a", 0, 0, 0.3969], ["In", "2a", 0, 0, 0.6159], ["In", "4b", 0, 0.5, 0.2573]], "relaxed_in": "r²SCAN", "starting_structure": "a calculated one from the Alexandria database"}, "ground_state": {"method": "r²SCAN", "program": "dft", "energy_above_hull_meV_per_atom": 15, "magnetic_order": "none"}, "notes_on_the_results": {"notes": ["Where the asymmetry is near 1, Vzz's sign and axis say little."]}, "run_times": {"this_property": ["r²SCAN single point with electric field gradients (5 atoms, 3,087 k-points): 65 s on 4 vCPUs (Intel Xeon).", "r²SCAN single point with electric field gradients on a coarser k-mesh as a check (5 atoms, 1,600 k-points): 53 s on 4 vCPUs (Intel Xeon).", "Together these used 7.9 vCPU-minutes."]}}